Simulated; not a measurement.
{"formula": "Rb2OsCl5F", "space_group": "I4mm", "property": "electric field gradients and quadrupole couplings", "method": {"name": "r²SCAN+rVV10", "program": "dft", "known_error": "These runs use the DFT code's usual PAW data, as the ground state did."}, "notes": ["The gradients are for atoms at rest. Vzz is the tensor's principal value of largest size. A coupling is the size of eQVzz/h, for the isotope's tabulated quadrupole moment Q (Stone, IAEA, INDC(NDS)-0833, 2021). A site's number counts its element's sites in the structure's order.", "Spin–orbit coupling is left out, which can move the gradients at and beside Os. In our tests it moved some heavy elements' by next to nothing, and Bi's in Bi₂Se₃ by over half.", "We haven't compared a gradient at Os with measurement, so the known error doesn't cover it.", "The gradients are those of the magnetic state, whose order, uneven filling of the orbitals or slight distortion can give a site a gradient or an asymmetry that the structure's symmetry forbids. Where it makes a site's atoms differ, the largest is given. An NQR line leaves out the hyperfine field of that order, which would split it.", "The gradient at Os depends on how its open d shell is filled, which spin–orbit coupling, left out here, can change. In our tests on four salts of Fe with nearly degenerate d orbitals, the splittings were mostly 1.6 to 3 times too large.", "The remaining notes are on the crystal's structure and ground state.", "Without a U, the gap in r²SCAN+rVV10 of a compound with moments on an open d shell can be several times too narrow.", "With spin–orbit coupling a gap in r²SCAN+rVV10 is usually too narrow, so it needn't be nearer the real one than the gap without.", "The magnetic orders were compared without spin–orbit coupling, which is strong on Os, and can change which is lowest.", "r²SCAN+rVV10 can choose the wrong magnetic order, or give one to a crystal that really has none."], "caution": "The crystal's structure or ground state is in some doubt; see the notes after the results.", "structure": {"cell": {"a": 7.049, "c": 9.303}, "sites": [["Rb", "4b", 0, 0.5, 0], ["Os", "2a", 0, 0, 0.246], ["Cl", "2a", 0, 0, 0.0001], ["Cl", "8c", 0.2363, 0.2363, 0.2504], ["F", "2a", 0, 0, 0.4521]], "relaxed_in": "r²SCAN+rVV10", "starting_structure": "a calculated one from the Alexandria database"}, "values": {"sites": {"Rb": {"Vzz_1e21_V_per_m2": -1.48, "asymmetry": 0.79, "isotope": "87Rb", "quadrupole_coupling_size_MHz": 4.77, "highest_NQR_line_MHz": 2.62}, "Os": {"Vzz_1e21_V_per_m2": 27.8, "asymmetry": 0.0, "Vzz_axis": "along c (towards a neighbouring F)", "isotope": "189Os", "quadrupole_coupling_size_MHz": 578, "highest_NQR_line_MHz": 289}, "Cl1": {"Vzz_1e21_V_per_m2": 14.9, "asymmetry": 0.0, "isotope": "35Cl", "quadrupole_coupling_size_MHz": 29.4, "highest_NQR_line_MHz": 14.7}, "Cl2": {"Vzz_1e21_V_per_m2": 17.4, "asymmetry": 0.3, "isotope": "35Cl", "quadrupole_coupling_size_MHz": 34.3, "highest_NQR_line_MHz": 17.4}, "F": {"Vzz_1e21_V_per_m2": 12.4, "asymmetry": 0.0}}}, "ground_state": {"method": "r²SCAN+rVV10", "program": "dft", "energy_above_hull_meV_per_atom": 7, "magnetic_order": "antiferromagnetic"}, "notes_on_the_results": {"notes": ["By Löwdin's projections in the DFT code, Os's d orbitals hold 6.24 electrons, and dxy + dx²−y² − (dxz + dyz)/2 − dz² is +0.77, with z along the axis of Vzz. These counts move charge from anions to cations, so they compare only between sites with like neighbours, and to about 0.03 electron. A positive imbalance makes Vzz more positive, but uneven p orbitals, which aren't counted, often outweigh it.", "The remaining notes are on the crystal's structure and ground state.", "By the formula's charges, its Os has four 5d electrons, and in an octahedron spin–orbit coupling usually leaves such an ion with no moment (J = 0). So the real crystal may well have no moments on Os, and no order of them. In our tests K₂OsBr₆ and Ba₂YIrO₆ kept their moments even with the coupling, though both are really non-magnetic (Warzanowski et al., doi:10.1103/PhysRevB.108.125120, 2023; and Hammerath et al., arXiv:1707.06027, 2017)."]}, "run_times": {"this_property": ["r²SCAN+rVV10 single point with electric field gradients (18 atoms, 96 k-points, spin-polarised): 2.2 min on 4 vCPUs (Intel Xeon).", "r²SCAN+rVV10 single point (18 atoms, 96 k-points, spin-polarised): 42 s on 16 vCPUs (Intel Xeon).", "Together these used 20 vCPU-minutes."]}}